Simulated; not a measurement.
{"formula": "CuCoO3", "space_group": "R-3", "property": "band gap and magnetic moments under pressure", "method": {"name": "r²SCAN+U (U = 2.3 eV on Co), from cells of slightly less and more volume with the shape and atoms relaxed, at 0 K", "program": "dft", "known_error": "In our tests of r²SCAN on nine mostly stiff crystals without moments, the gap's dE/d ln V was on average 1.0 eV from the measured one and its dE/dP 7 meV per GPa, though a soft crystal's error per GPa can be many times that, and those tests say nothing of a magnet's slopes."}, "notes": ["The remaining notes are on the crystal's structure and ground state.", "r²SCAN binds monovalent Cu in oxides too weakly against divalent Cu and the metal, by about 0.1 eV for each Cu atom in our test against measurement. So it makes Cu₂O unstable against CuO and Cu, though the real one is stable.", "r²SCAN+U can choose the wrong magnetic order, or give one to a crystal that really has none."], "caution": "Some of these results are doubtful; see the notes after them.", "values": {"gap_slope_with_pressure_meV_per_GPa": 0.4, "gap_slope_with_log_volume_eV": -0.08, "least_direct_gap_slope_with_log_volume_eV": -0.28, "log_moment_slope_with_log_volume": 0.94, "hydrostatic_bulk_modulus_GPa": 227}, "structure": {"cell": {"a": 4.849, "c": 13.229}, "sites": [["Cu", "6c", 0, 0, 0.1468], ["Co", "6c", 0, 0, 0.3441], ["O", "18f", 0.0096, 0.3091, 0.253]], "relaxed_in": "r²SCAN+U (U = 2.3 eV on Co)", "starting_structure": "a calculated one from the Alexandria database"}, "ground_state": {"method": "r²SCAN+U", "program": "dft", "energy_above_hull_meV_per_atom": 40, "band_gap_eV": 1.01, "magnetic_order": "antiferromagnetic"}, "notes_on_the_results": {"notes": ["With 2% less and more volume (steps of 0.02 in ln V), and the shape and atoms relaxed, in the same magnetic order, the pressure changes by +4.76 and −4.32 GPa, which is a bulk modulus of 227 GPa. Each 1% of volume changes a by 0.31% and c by 0.39%.", "The r²SCAN+U gap changes by +1 meV when squeezed and by −2 meV when stretched, so dE/d ln V is −0.08 eV and dE/dP is 0.4 meV per GPa.", "The least direct gap changes by +5 meV when squeezed and by −6 meV when stretched, so its dE/d ln V is −0.28 eV and its dE/dP is 1.3 meV per GPa.", "The integral of the spin density's size, which is 0.41 μB per atom, changes by −1.85% when squeezed and by +1.91% when stretched, so d ln m/d ln V is 0.94.", "A slope of under 1 eV in the volume is within the method's error, so even its sign is unsure.", "The remaining notes are on the crystal's structure and ground state.", "The crystal's relaxation began in space group C2/m with 10 atoms in the primitive cell, and didn't keep that symmetry, though it ended within 0.03 Å of some that it had lacked.", "One compound that might be among its lowest competing phases, Cu₅Co₁₉O₃₂ (structure by analogy, space group R3m, with 56 atoms in its primitive cell), went uncalculated, so the energy above the hull may be too low.", "The crystal has moments on Cu, which has no U, and in our tests on such compounds the gap in r²SCAN+U was typically a third of HSE06's."]}, "run_times": {"this_property": ["r²SCAN+U relaxation in a fixed cell, 9 runs (20 atoms, 210 k-points, spin-polarised): from 49 s (1 step) to 3.6 min (4 steps) on 16 vCPUs, summing to 18 min.", "r²SCAN+U single point, 3 runs (10 atoms, 448 k-points, spin-polarised): 22 to 46 s each on 16 vCPUs, summing to 1.8 min.", "r²SCAN+U single point with band energies, 3 runs (10 atoms, 448 k-points, bands at 113 k-points, spin-polarised): 20 to 22 s each on 16 vCPUs (AMD EPYC), summing to 63 s.", "Together these used 5.5 vCPU-hours."]}}